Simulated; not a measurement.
{"formula": "K2Li2USe4", "space_group": "C2/m", "property": "Bader charges", "method": {"name": "r²SCAN+rVV10, with Bader's analysis of the density", "program": "our DFT code", "known_error": "In our tests on over 100 crystals, our DFT code's and VASP's mean charges of an element differed by 0.01 e in the median, and by about 0.3 e at most, in perchlorates, where our DFT code's match a calculation with all the electrons."}, "notes": ["Sites are numbered by element in the order of the structure's list, and are given only where an element's atoms differ by 0.05 e or more.", "A Bader charge is not an oxidation state: in a salt it's usually smaller, and in an alloy it also counts how the atoms share the space.", "Our own script averages the atoms' charges, and gives any maximum of the density on a bond between two like atoms of a non-metal or metalloid to those atoms.", "The values leave out spin–orbit coupling.", "The remaining notes are on the crystal's structure and ground state.", "A partly filled 5f shell has several states in r²SCAN, and a calculation can end in one that is up to 0.1 eV per atom above the lowest, with another gap and another ranking of the magnetic orders.", "The ground state's moments on uranium are the spins alone, without the orbital moments that spin–orbit coupling brings. The real moments on uranium, and their order, may be quite different, or they may vanish.", "r²SCAN puts the filled 5f levels of uranium too high and the empty ones too low, so the real gap may be much wider than r²SCAN's.", "r²SCAN+rVV10 can choose the wrong magnetic order, or give one to a crystal that really has none."], "caution": "The crystal's structure or ground state is in some doubt; see the notes after the results.", "structure": {"cell": {"a": 15.269, "b": 4.236, "c": 7.698, "beta": 110.54}, "sites": [["K", "4i", 0.1371, 0, 0.5627], ["Li", "4i", 0.3173, 0, 0.0106], ["U", "2a", 0, 0, 0], ["Se", "4i", 0.197, 0, 0.1774], ["Se", "4i", 0.4838, 0, 0.2384]], "relaxed_in": "r²SCAN+rVV10", "starting_structure": "a calculated one from the Alexandria database"}, "values": {"mean_charges_e": {"K": 0.81, "Li": 0.87, "U": 1.97, "Se": -1.33}, "charges_of_unlike_sites_e": {"Se1": -1.42, "Se2": -1.25}, "mean_basin_volumes_Å3": {"K": 22.1, "Li": 3.6, "U": 20.9, "Se": 40.2}}, "ground_state": {"method": "r²SCAN+rVV10", "program": "our DFT code", "energy_above_hull_meV_per_atom": null, "magnetic_order": "antiferromagnetic", "kind_of_order_is_decided_in_this_method": false}, "notes_on_the_results": {"notes": ["The remaining notes are on the crystal's structure and ground state.", "The magnetic order is undecided, since the lowest states are too close to rank with confidence.", "The gap can differ in other magnetic orders that lie close in energy.", "The f electrons can settle in several states here, and a plain start needn't reach the lowest. So after a first relaxation and search of the magnetic orders, our DFT code searched for it, on coarse settings and with no symmetry imposed. The r²SCAN+rVV10 structure and order were then found again, starting from that search's orbitals, which have less symmetry than the structure that is given, as the final ones may. A lower state may still exist, as in a larger cell. The crystal isn't compared with competing phases, since their orbitals weren't searched in that way. The ground state wasn't run with spin–orbit coupling."]}, "run_times": {"this_property": ["Our DFT code, r²SCAN+rVV10 single point with Bader charges (18 atoms, 100 k-points, spin-polarised): 11 min on 4 vCPUs (Intel Xeon)."]}}